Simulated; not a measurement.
{"formula": "AgAuGa2Se4", "space_group": "I-4", "property": "phonon spectrum", "method": {"name": "harmonic phonons by finite displacements in r²SCAN+rVV10", "program": "Our DFT code for the forces and phonopy 4.13 for the interpolation, with our own scripts for the force constants and sums", "known_error": "In our tests of r²SCAN, 11 of 136 crystals with a measured structure had an imaginary mode, and in 7 crystals whose lowest mode was at 20i to 73i cm⁻¹, VASP's lay within 9 cm⁻¹ of it."}, "notes": ["The force constants are from frozen waves at 4 distinct wavevectors, on a superlattice that is at least 11 Å across. The softest waves were calculated again with more k-points.", "The band gap in r²SCAN+rVV10 is too small for Born charges, so the LO–TO splitting is left out near Γ, and the top of each band of modes may be too low. So may the highest frequency, and any gap between the bands may be too wide or not be real.", "The zone's boundary is listed only where a wave doubles the cell.", "A negative frequency is an imaginary one.", "Wavevectors q are in the reciprocal axes of the conventional cell.", "The values leave out spin–orbit coupling.", "The remaining notes are on the crystal's structure and ground state.", "r²SCAN+rVV10 puts Cu's and Ag's filled d levels too high, so such a compound's gap is typically 0.6 to 1.1 eV too narrow, and can close."], "caution": "Some of these results are doubtful; see the notes after them.", "structure": {"cell": {"a": 5.934, "c": 11.039}, "sites": [["Ag", "2a", 0, 0, 0], ["Au", "2c", 0, 0.5, 0.25], ["Ga", "2b", 0, 0, 0.5], ["Ga", "2d", 0, 0.5, 0.75], ["Se", "8g", 0.2223, 0.2484, 0.6258]], "relaxed_in": "r²SCAN+rVV10", "starting_structure": "a calculated one from the Open Quantum Materials Database"}, "values": {"has_imaginary_modes": true, "most_imaginary_frequency_cm-1": -21, "most_imaginary_at": "Γ", "highest_frequency_cm-1": 256, "optical_frequencies_at_gamma_cm-1": [-21, -21, 14, 54, 72, 72, 124, 124, 142, 155, 161, 161, 165, 179, 204, 237, 237, 237, 244, 244, 244], "frequencies_at_zone_boundary_cm-1": {"q = (0, 0, 1)": [-13, -13, 13, 41, 41, 44, 65, 65, 104, 112, 125, 125, 147, 158, 158, 162, 190, 194, 241, 241, 250, 250, 252, 255], "q = (1/2, 0, 1/2)": [10, 11, 19, 40, 50, 54, 67, 75, 99, 113, 120, 132, 144, 156, 166, 168, 179, 197, 234, 238, 244, 247, 252, 256], "q = (1/2, 1/2, 0)": [12, 12, 21, 34, 41, 41, 64, 71, 104, 108, 127, 140, 152, 152, 158, 165, 194, 195, 240, 241, 245, 246, 247, 248]}, "dispersion_cm-1": {"(ζ, 0, 0)": {"ζ = 0": [-21, -21, 0, 0, 0, 14, 54, 72, 72, 124, 124, 142, 155, 161, 161, 165, 179, 204, 237, 237, 237, 244, 244, 244], "ζ = 1/12*": [-22, -20, 7, 11, 17, 19, 54, 72, 72, 123, 125, 142, 154, 160, 162, 165, 179, 204, 237, 237, 238, 244, 244, 245], "ζ = 1/4*": [-18, -12, 9, 30, 38, 49, 57, 71, 74, 116, 126, 141, 149, 159, 165, 168, 179, 201, 235, 236, 243, 244, 246, 248], "ζ = 1/2*": [12, 14, 17, 40, 52, 55, 64, 78, 93, 111, 124, 132, 144, 157, 165, 168, 180, 196, 235, 239, 244, 249, 251, 254], "ζ = 3/4*": [8, 11, 17, 42, 46, 48, 65, 74, 106, 109, 122, 128, 145, 156, 159, 168, 186, 193, 241, 244, 245, 250, 252, 255], "ζ = 1": [-13, -13, 13, 41, 41, 44, 65, 65, 104, 112, 125, 125, 147, 158, 158, 162, 190, 194, 241, 241, 250, 250, 252, 255]}, "(ζ, ζ, 0)": {"ζ = 0": [-21, -21, 0, 0, 0, 14, 54, 72, 72, 124, 124, 142, 155, 161, 161, 165, 179, 204, 237, 237, 237, 244, 244, 244], "ζ = 1/8*": [-23, -16, 10, 20, 30, 37, 56, 71, 73, 122, 122, 143, 151, 161, 162, 168, 179, 203, 236, 238, 240, 244, 245, 246], "ζ = 1/4*": [-18, -2, 13, 33, 47, 50, 65, 72, 78, 116, 121, 141, 148, 160, 161, 169, 181, 201, 236, 239, 243, 245, 246, 249], "ζ = 3/8*": [-3, 12, 15, 36, 44, 47, 65, 71, 97, 110, 124, 140, 148, 155, 162, 166, 187, 199, 239, 240, 244, 245, 248, 249], "ζ = 1/2": [12, 12, 21, 34, 41, 41, 64, 71, 104, 108, 127, 140, 152, 152, 158, 165, 194, 195, 240, 241, 245, 246, 247, 248]}, "(0, 0, ζ)": {"ζ = 0": [-21, -21, 0, 0, 0, 14, 54, 72, 72, 124, 124, 142, 155, 161, 161, 165, 179, 204, 237, 237, 237, 244, 244, 244], "ζ = 1/4*": [-21, -21, 13, 13, 13, 30, 54, 71, 71, 125, 125, 141, 154, 161, 161, 164, 181, 202, 239, 239, 240, 244, 244, 245], "ζ = 1/2*": [-19, -19, 13, 26, 26, 47, 62, 70, 70, 125, 125, 137, 151, 160, 160, 163, 184, 198, 240, 240, 246, 246, 246, 248], "ζ = 3/4*": [-15, -15, 13, 36, 36, 46, 67, 67, 86, 125, 125, 126, 148, 159, 159, 162, 188, 195, 241, 241, 249, 249, 250, 253], "ζ = 1": [-13, -13, 13, 41, 41, 44, 65, 65, 104, 112, 125, 125, 147, 158, 158, 162, 190, 194, 241, 241, 250, 250, 252, 255]}}, "density_of_states": {"bin_width_cm-1": 20, "percent_of_modes": [10, 5, 8, 9, 2, 5, 8, 9, 9, 7, 1, 5, 20], "percent_imaginary": 2.5}, "mean_frequency_cm-1": null, "zero_point_energy_meV_per_atom": null, "vibrational_entropy_J_per_K_mol_atoms": null, "isochoric_heat_capacity_J_per_K_mol_atoms": null}, "ground_state": {"method": "r²SCAN+rVV10", "program": "our DFT code", "energy_above_hull_meV_per_atom": 54, "magnetic_order": "none"}, "notes_on_the_results": {"notes": ["With so small a gap the electrons are smeared by 0.15 eV, as a metal's are, which can put some of them across it.", "There are imaginary modes at 2 of the 4 wavevectors that were calculated. The lowest calculated mode is 21i cm⁻¹ at Γ. It has 46% of its kinetic energy on Au, 24% on Ag and 24% on Se, and moves the atoms mostly perpendicular to c. So the crystal would probably distort at 0 K, unless zero-point motion prevents it. Heat can make such a structure stable, which harmonic phonons can't show.", "The sums over the modes don't count as values, since they need every mode to be real. With every imaginary mode, which is 2.5% of all, taken as a real one of the same size, the sums over the zone give a mean frequency of 136 cm⁻¹, a zero-point energy of 25.2 meV per atom, and at 298 K an entropy of 44.4 and a heat capacity of 23.8 J/(K·mol of atoms). The lowest gap in the spectrum runs from 169 to 179 cm⁻¹.", "The dispersion's lines are in the reciprocal axes of the conventional cell, and run from Γ up to the wave that doubles the primitive cell. A point with * is interpolated, which is least sure for the lowest branches, and can make a real mode imaginary. A mode with * that lies below the lowest calculated one may be the interpolation's own error. Without the LO–TO splitting, its longitudinal modes may be too low at ζ = 0, and any interpolated point is less sure."]}, "run_times": {"this_property": ["Our DFT code, r²SCAN+rVV10 single point, 106 runs: from 11 s (8 atoms, 576 k-points) to 2.7 min (16 atoms, 576 k-points) on 16 vCPUs (AMD EPYC), summing to 2.2 h.", "phonopy, phonon spectrum and thermal properties from given force constants (8 atoms): 2 s on 4 vCPUs (AMD EPYC).", "phonopy, phonon density of states from given force constants (8 atoms): 2 s on 4 vCPUs (AMD EPYC).", "phonopy, phonon dispersion from given force constants (8 atoms): 1 s on 4 vCPUs (AMD EPYC).", "Together these used 35 vCPU-hours."]}}